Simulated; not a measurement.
{"formula": "Mo4Fe2N", "space_group": "Fd-3m", "property": "Bader charges", "method": {"name": "r²SCAN, with Bader's analysis of the density", "program": "our DFT code", "known_error": "In our tests on over 100 crystals, our DFT code's and VASP's mean charges of an element differed by 0.01 e in the median, and by about 0.3 e at most, in perchlorates, where our DFT code's match a calculation with all the electrons."}, "notes": ["Sites are numbered by element in the order of the structure's list, and are given only where an element's atoms differ by 0.05 e or more.", "A Bader charge is not an oxidation state: in a salt it's usually smaller, and in an alloy it also counts how the atoms share the space.", "Our own script averages the atoms' charges, and gives any maximum of the density on a bond between two like atoms of a non-metal or metalloid to those atoms.", "Electrons between the atoms, as in an electride, count as an atom's unless the density has a maximum there.", "The remaining notes are on the crystal's structure and ground state.", "r²SCAN can give a metal moments that are too large, or that the real one lacks, and can choose the wrong order.", "r²SCAN puts the magnetic metals Cr, Fe and Co too low in energy beside many of their compounds, so this crystal's energy above the hull may be too high."], "structure": {"origin_choice": 2, "cell": {"a": 11.298}, "sites": [["Mo", "16c", 0, 0, 0], ["Mo", "48f", 0.4334, 0.125, 0.125], ["Fe", "32e", 0.2088, 0.2088, 0.2088], ["N", "16d", 0.5, 0.5, 0.5]], "relaxed_in": "r²SCAN", "starting_structure": "a calculated one from the Materials Project"}, "values": {"mean_charges_e": {"Mo": 0.49, "Fe": -0.18, "N": -1.58}, "charges_of_unlike_sites_e": {"Mo1": 0.14, "Mo2": 0.6}, "mean_basin_volumes_Å3": {"Mo": 14.5, "Fe": 11.6, "N": 9.1}}, "ground_state": {"method": "r²SCAN", "program": "our DFT code", "energy_above_hull_meV_per_atom": 81, "magnetic_order": "ferromagnetic"}, "run_times": {"this_property": ["Our DFT code, r²SCAN single point with Bader charges (28 atoms, 7×7×7 k-mesh, spin-polarised): 1.7 min on 16 vCPUs (Intel Xeon)."]}}